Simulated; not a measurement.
{"formula": "GeTe", "space_group": "R3m", "property": "electric field gradients and quadrupole couplings", "method": {"name": "r²SCAN+rVV10", "program": "dft", "known_error": "In our tests on 74 crystals, 83 quadrupole couplings of various elements lay typically 10% from the measured ones, and within 25% four times in five, though small ones can be far off."}, "notes": ["The gradients are for atoms at rest. Vzz is the tensor's principal value of largest size. A coupling is the size of eQVzz/h, for the isotope's tabulated quadrupole moment Q (Stone, IAEA, INDC(NDS)-0833, 2021).", "Spin–orbit coupling is left out, which can move the gradients at and beside Te. In our tests it moved some heavy elements' by next to nothing, and Bi's in Bi₂Se₃ by over half.", "The remaining notes are on the crystal's structure and ground state.", "A real form can lie above another if it is made at high pressure or temperature. DFT can also misrank two forms, as r²SCAN puts rutile above anatase, and hcp Co above bcc.", "Without spin–orbit coupling, a narrow gap in r²SCAN+rVV10 of a compound of Sb, Te, Hg or Tl can be too wide as well as too narrow."], "caution": "The crystal's structure or ground state is in some doubt; see the notes after the results.", "structure": {"cell": {"a": 4.172, "c": 10.811}, "sites": [["Ge", "3a", 0, 0, 0], ["Te", "3a", 0, 0, 0.4677]], "relaxed_in": "r²SCAN+rVV10", "starting_structure": "a calculated one from the Materials Project"}, "values": {"sites": {"Ge": {"Vzz_1e21_V_per_m2": -1.64, "asymmetry": 0.0, "Vzz_axis": "along c", "isotope": "73Ge", "quadrupole_coupling_size_MHz": 7.75, "highest_NQR_line_MHz": 1.29}, "Te": {"Vzz_1e21_V_per_m2": -5.28, "asymmetry": 0.0}}}, "ground_state": {"method": "r²SCAN+rVV10", "program": "dft", "energy_above_hull_meV_per_atom": 24, "magnetic_order": "none"}, "notes_on_the_results": {"notes": ["By Löwdin's projections, Ge's p orbital along the axis of Vzz holds 0.78 electrons, and the two across it 0.73 each on average. These counts move charge from anions to cations, so they compare only between sites with like neighbours, and to about 0.03 electron. So small an imbalance says little about the gradient.", "The remaining notes are on the crystal's structure and ground state.", "The crystal lies 24 meV per atom above another structure of this formula, one from Alexandria in space group R-3m, whose strongest bonds, judged by their lengths, form layers."]}, "run_times": {"this_property": ["r²SCAN+rVV10 single point with electric field gradients (2 atoms, 9×9×9 k-mesh): 3 s on 4 vCPUs (AMD EPYC).", "r²SCAN+rVV10 single point (2 atoms, 9×9×9 k-mesh): 5 s on 4 vCPUs (AMD EPYC).", "Together these used 32 vCPU-seconds."]}}